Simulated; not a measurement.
{"formula": "LaOF", "space_group": "P4/nmm", "property": "infrared spectrum", "method": {"name": "r²SCAN, from the harmonic vibrations at Γ and the Born charges", "program": "dft", "known_error": "In our tests of r²SCAN on 200 measured infrared and Raman lines of 41 crystals, half of the frequencies were within 1.6% and nine in ten within 7%, soft ones worst, but no intensity was compared with a measurement."}, "notes": ["The lines are at their harmonic, transverse frequencies. Stability away from Γ wasn't calculated. Intensities are areas, averaged over directions and for a mole of the formula as it's written. A relative one has the largest as 100, and is null where symmetry forbids the line. Brackets give the direction of the field that is absorbed. Only the main shares of the kinetic energy are given. A line with no motion named may still stretch bonds.", "The remaining notes are on the crystal's structure and ground state.", "The gap in r²SCAN is typically 20 to 30% too narrow, by our tests."], "structure": {"origin_choice": 2, "cell": {"a": 4.076, "c": 5.825}, "sites": [["La", "2c", 0.25, 0.25, 0.2156], ["O", "2a", 0.75, 0.25, 0], ["F", "2b", 0.75, 0.25, 0.5]], "relaxed_in": "r²SCAN", "starting_structure": "a calculated one from the Materials Project"}, "values": {"infrared_active_lines": 4, "strongest_line_cm-1": 285, "its_intensity_km_per_mol": 1173, "total_intensity_km_per_mol": 1855, "highest_polar_longitudinal_frequency_cm-1": 544, "lines": [{"frequency_cm-1": 124, "symmetry": "Eg", "relative_intensity": null, "raman_active": true, "kinetic_energy": "La 100%"}, {"frequency_cm-1": 160, "symmetry": "Eu (⊥ c)", "relative_intensity": 20, "raman_active": false, "kinetic_energy": "F 89%"}, {"frequency_cm-1": 164, "symmetry": "B1g", "relative_intensity": null, "raman_active": true, "kinetic_energy": "F 68%, O 32%"}, {"frequency_cm-1": 223, "symmetry": "A1g", "relative_intensity": null, "raman_active": true, "kinetic_energy": "La 100%"}, {"frequency_cm-1": 224, "symmetry": "A2u (∥ c)", "relative_intensity": 31, "raman_active": false, "kinetic_energy": "F 73%, La 18%"}, {"frequency_cm-1": 260, "symmetry": "Eg", "relative_intensity": null, "raman_active": true, "kinetic_energy": "F 100%"}, {"frequency_cm-1": 285, "symmetry": "Eu (⊥ c)", "relative_intensity": 100, "raman_active": false, "kinetic_energy": "O 90%", "motion": "stretches La–O"}, {"frequency_cm-1": 350, "symmetry": "B1g", "relative_intensity": null, "raman_active": true, "kinetic_energy": "O 68%, F 32%", "motion": "stretches La–O"}, {"frequency_cm-1": 430, "symmetry": "Eg", "relative_intensity": null, "raman_active": true, "kinetic_energy": "O 100%", "motion": "stretches La–O"}, {"frequency_cm-1": 490, "symmetry": "A2u (∥ c)", "relative_intensity": 7, "raman_active": false, "kinetic_energy": "O 81%, F 16%", "motion": "stretches La–O"}]}, "ground_state": {"method": "r²SCAN", "program": "dft", "energy_above_hull_meV_per_atom": 0, "magnetic_order": "none"}, "notes_on_the_results": {"notes": ["By symmetry, the optical modes are A1g + 2B1g + 3Eg, seen in Raman spectra alone; and 2A2u + 2Eu, seen in infrared spectra alone.", "The Born charges, as means over directions and each element's atoms, are 3.96 for La, −2.51 for O and −1.45 for F."]}, "run_times": {"this_property": ["r²SCAN DFPT Γ-point phonons, permittivity and Born charges with their ground state (6 atoms, 96 k-points): 45 s on 4 vCPUs (AMD EPYC)."]}}